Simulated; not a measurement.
{"formula": "Gd2ReO5", "space_group": "P4/n", "property": "orbital make-up of the electronic states", "method": {"name": "r²SCAN, with Löwdin's projections of the states", "program": "our DFT code", "known_error": "In our tests on 61 crystals, our DFT code and VASP agreed within 0.05 eV on a centre and 1 point on a share nine times in ten, but another choice of orbitals often changes a share by 10 to 60% of itself, and typically moves a centre by 0.1 eV, or by 0.3 for an early metal's d and 0.7 for a metal's p."}, "notes": ["Our DFT code projects the states on free atoms' orbitals, made orthogonal by Löwdin's method, and our own script averages over energy, so counts and shares are approximate.", "A shell's centre is the mean energy of the middle 80% of its filled states, over all its element's atoms, and its marks are the means around their 10% and 90% points. Its count includes its share of the bonds, so a formally empty shell has one too.", "What a shell has below the lowest energy that is counted, as in the 2s bands of N, O and F, is left out, so its count can be short.", "r²SCAN puts Gd's filled 4f states about 3 eV too high, and its empty ones too low.", "Energies are from the valence-band top, and states are counted down to −12 eV. A shell may have gaps between its marks, so its centre is a mean and needn't be a level. Weight in a distant band can pull a mark far out, and the centre too.", "The shares of the highest filled and the lowest empty state are means over any states that are degenerate with them. Those within 0.3 eV can differ, since a flatter band nearby can outweigh that state.", "The rest of the states lies in shells that aren't named, such as most elements' outer s, or in no orbital, as between the atoms. Most metals' empty p shells aren't projected on, so their neighbours' counts and shares take in part of that weight.", "The d shell of Gd is wide enough to take in part of the neighbours' states, so its weight in the filled states can be too high.", "These states are calculated without spin–orbit coupling, which would split Gd 4f and Re 5d.", "The remaining notes are on the crystal's structure and ground state.", "The gap in r²SCAN is typically 20 to 30% too narrow, by our tests.", "With spin–orbit coupling a gap in r²SCAN is usually too narrow, so it needn't be nearer the real one than the gap without.", "r²SCAN can choose the wrong magnetic order, or give one to a crystal that really has none."], "caution": "The crystal's structure or ground state is in some doubt; see the notes after the results.", "values": {"filled_shells": {"Gd 5d": {"electrons_per_atom": 1.1, "centre_eV": -3.9, "lower_mark_eV": -6.0, "upper_mark_eV": -2.1}, "Gd 4f": {"electrons_per_atom": 7.1, "centre_eV": -3.55, "lower_mark_eV": -3.9, "upper_mark_eV": -2.9}, "Re 5d": {"electrons_per_atom": 4.6, "centre_eV": -4.59, "lower_mark_eV": -6.2, "upper_mark_eV": -0.3}, "O 2p": {"electrons_per_atom": 4.9, "centre_eV": -3.53, "lower_mark_eV": -5.9, "upper_mark_eV": -1.7}}, "shares_within_0.3_eV_of_the_valence_band_top_percent": {"O 2p": 54, "Re 5d": 39, "Gd 5d": 3, "Gd 4f": 1, "the rest": 3}, "shares_within_0.3_eV_of_the_conduction_band_bottom_percent": {"Re 5d": 59, "O 2p": 25, "Gd 5d": 10, "Gd 4f": 2, "the rest": 3}, "shares_of_the_highest_filled_state_percent": {"O 2p": 59, "Re 5d": 37, "Gd 5d": 1, "Gd 4f": 1, "the rest": 2}, "shares_of_the_lowest_empty_state_percent": {"Re 5d": 59, "O 2p": 21, "Gd 5d": 15, "Gd 4f": 2, "the rest": 4}}, "structure": {"origin_choice": 2, "cell": {"a": 8.577, "c": 5.712}, "sites": [["Gd", "8g", 0.0998, 0.6085, 0.2495], ["Re", "2c", 0.25, 0.25, 0.1511], ["Re", "2c", 0.25, 0.25, 0.5413], ["O", "2a", 0.25, 0.75, 0], ["O", "2b", 0.25, 0.75, 0.5], ["O", "8g", 0.0497, 0.1592, 0.6027], ["O", "8g", 0.0497, 0.3428, 0.0984]], "relaxed_in": "r²SCAN", "starting_structure": "a measured one from the Crystallography Open Database"}, "ground_state": {"method": "r²SCAN", "program": "our DFT code", "energy_above_hull_meV_per_atom": 0, "magnetic_order": "antiferromagnetic"}, "notes_on_the_results": {"notes": ["The remaining notes are on the crystal's structure and ground state.", "The ground state's band edges weren't searched for again with spin–orbit coupling, so its gap with that may be too wide."]}, "run_times": {"this_property": ["Our DFT code, r²SCAN single point with density of states (32 atoms, 45 k-points, 490-point k-mesh for the density of states, spin-polarised): 8.7 min on 16 vCPUs (AMD EPYC)."]}}